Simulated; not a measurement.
{"material": "amorphous SiO₂/largely crystalline HfO₂ with an oxide layer of 75% Pb and 25% Sc", "family": "dipole layers between amorphous silica and largely crystalline hafnia", "design": {"dopant": "Sc", "codopant": "Pb", "share": 75}, "added_cations_1e14_per_cm2": {"Pb": 5.44, "Sc": 1.81}, "method": "Learned potentials made this structure. NEP89 quenched the two films, and PET-MAD relaxed them, and then, with every mass set to 25 u, melted the middle of the stack at 5000 K, held it at 3200 K for 4.5 ps, cooled it to 1400 K in 9 ps and then to 100 K, and relaxed it. r²SCAN at 500 eV (PAW, Γ point, dipole correction) then relaxed it for up to 12 steps, towards 0.12 eV/Å. Atoms tagged 0 stayed where the potentials put them, and those tagged 2 moved as one body. The undoped stacks' and crystalline oxides' values were calculated beforehand in the DFT code, with the same PAW files. A threshold shift is the vacuum step of a blank, which is the same stack with a layer of HfO₂, less this stack's.", "check_against_measurements": "This method missed its check: for six elements, differences between mean shifts were 0.32 V off, where 0.25 was allowed and predicting no change gives 0.44. That supports a large change's direction, and not its size. The other quantities are unchecked. No measured shift was compared for Pb. Measured with Sc alone, in other stacks: −0.05 V for a whole film of its oxide, with fixed charge taken out (Adachi et al., ECS Transactions 11(4), 157, 2007).", "limits": "There is no silicon channel, gate metal or fixed charge, and the layer was put at the interface by hand. The potentials have no explicit long-range electrostatics. PET-MAD's energies favour large dipoles more than r²SCAN's do, so it probably exaggerates differences between layers. The slab's free faces can set its gap. The melt's height is fixed by an assumed volume for each oxide, which the added thickness mostly repeats.", "note": "This is one small glass. Its step scatters from glass to glass by 0.6 to 1.2 V, depending on the layer, so only the mean of many is a prediction. A state's shares are as the DFT code divides it among the atoms, and another division would give other shares.", "zero_of_the_shifts": "The blank only adds HfO₂ to HfO₂, which should shift nothing, yet its vacuum step lies 0.26 ± 0.05 V from that of the stack with no layer, for an unknown cause. So the zero of these shifts is unsure by about that much, and those from the blank were mostly more negative than the measured ones.", "threshold_shift_of_all_cells_V": {"mean": -0.781, "standard_error": 0.069, "cells": 127, "mean_from_the_stack_with_no_layer": -0.507}, "r2SCAN": {"vacuum_step_hafnia_less_silica_eV": -0.82, "slab_gap_eV": 3.895, "highest_filled_state_shares": {"O": 0.89, "Si": 0.0, "Hf": 0.03, "Pb": 0.07, "Sc": 0.0}, "lowest_empty_state_shares": {"O": 0.38, "Si": 0.02, "Hf": 0.02, "Pb": 0.57, "Sc": 0.01}, "threshold_shift_V": -0.769, "largest_force_left_eV_per_angstrom": 0.097, "dopants": {"Pb": {"effective_coordination_number": 3.04, "oxygen_bond_angstrom": 2.312, "share_of_its_oxygens_on_Si": 0.38, "share_of_its_oxygens_on_Hf": 0.75}, "Sc": {"effective_coordination_number": 4.53, "oxygen_bond_angstrom": 2.061, "share_of_its_oxygens_on_Si": 0.1, "share_of_its_oxygens_on_Hf": 0.9}}, "Si_O_Si_bridges": 43, "oxygens_on_one_Si": 10, "O_O_bonds": 0}, "structure_from_the_learned_potentials": {"cell_angstrom": [10.5, 10.5, 29.0], "elements": "O Si O O Si O O O O O O O Si Si O O Si Si O O Si O O O O O O Si Si O Si Si O Si Si Si O Si O O O Si Si O O O O O Si Si O O Si Si O O O O O O Si O O O O Si O O O O Si O O O O Hf O O Hf O O O O O O O Hf O O O O O O Hf O O O O Hf O O O Hf Hf O O Hf Hf O O O O O O O O Hf O Hf O Hf Hf O Hf O Hf O Hf O Hf Hf O Hf O O Hf O Hf Hf O O Hf O Hf Pb Sc O O Pb O Pb Sc O O Pb O O O Pb Pb O", "tags": "11101010001001110000010010011111101100010101111100010010000101001011001012222211221111222121212211221211112221111112122212222121211121212221121111111111111111111", "positions_angstrom": [[2.005, 4.74, 9.924], [1.34, 7.374, 11.459], [10.276, 1.169, 10.883], [10.174, 3.996, 5.087], [5.4, 2.961, 10.95], [6.128, 1.006, 5.565], [5.905, 1.614, 10.204], [4.032, 7.667, 8.189], [0.287, 7.834, 7.403], [8.171, 8.088, 7.753], [1.611, 9.54, 14.961], [9.475, 1.37, 5.479], [5.433, 10.312, 6.46], [3.468, 4.476, 9.39], [0.411, 5.992, 11.419], [8.55, 10.061, 11.719], [9.619, 8.668, 8.153], [2.504, 10.096, 6.721], [2.319, 4.42, 5.466], [2.261, 8.677, 5.919], [0.765, 8.012, 5.859], [6.858, 6.801, 9.858], [1.303, 0.606, 6.348], [10.314, 9.224, 5.248], [9.664, 9.135, 9.711], [5.412, 8.695, 6.142], [7.575, 3.194, 5.389], [0.69, 4.506, 10.797], [0.339, 10.456, 14.642], [4.421, 5.711, 9.817], [5.824, 5.758, 10.603], [9.161, 0.124, 10.308], [10.06, 4.112, 9.713], [4.936, 7.294, 6.884], [5.155, 3.402, 14.148], [10.373, 2.002, 12.325], [6.409, 2.52, 7.692], [6.594, 1.3, 8.753], [6.242, 6.45, 7.332], [0.754, 3.349, 11.924], [8.523, 5.543, 8.311], [9.311, 8.89, 12.606], [10.264, 0.127, 6.132], [8.084, 0.872, 9.345], [8.975, 2.483, 12.948], [4.109, 4.665, 14.455], [6.404, 4.222, 10.595], [0.651, 1.103, 13.484], [9.132, 2.937, 5.796], [0.816, 5.0, 5.72], [6.099, 10.469, 7.942], [1.918, 7.814, 9.995], [6.217, 2.586, 6.066], [9.75, 4.507, 8.185], [2.577, 7.088, 12.468], [9.269, 3.171, 7.4], [0.504, 5.069, 7.318], [4.152, 6.164, 6.008], [0.719, 6.55, 5.155], [4.161, 9.111, 10.414], [3.755, 4.588, 6.239], [3.979, 3.194, 10.218], [2.544, 9.824, 8.313], [3.454, 4.271, 7.802], [0.294, 8.456, 12.086], [7.463, 6.754, 8.324], [4.701, 2.123, 14.976], [5.232, 2.928, 12.551], [3.888, 0.28, 6.319], [4.923, 3.544, 5.74], [3.187, 8.611, 9.264], [9.679, 10.195, 7.595], [5.414, 9.54, 18.853], [2.758, 2.366, 21.893], [0.032, 2.358, 22.087], [4.162, 7.608, 22.383], [2.79, 0.609, 23.844], [8.041, 0.61, 23.844], [8.308, 2.466, 19.786], [9.685, 2.232, 18.247], [0.026, 5.854, 22.092], [8.036, 4.109, 23.858], [3.95, 4.11, 20.235], [6.345, 3.711, 17.356], [9.56, 9.579, 14.075], [1.108, 5.033, 19.023], [9.409, 4.105, 22.383], [2.786, 4.106, 23.853], [0.351, 0.603, 23.902], [9.033, 0.585, 20.216], [2.749, 5.852, 21.896], [3.824, 5.915, 18.09], [7.999, 5.852, 21.897], [2.751, 5.83, 19.817], [8.008, 2.368, 21.897], [0.032, 9.353, 22.084], [6.776, 7.524, 19.613], [9.381, 7.284, 20.162], [1.499, 2.357, 23.475], [8.038, 7.606, 23.848], [6.563, 1.466, 19.374], [5.597, 7.612, 23.913], [7.439, 5.061, 16.39], [7.177, 9.743, 19.707], [1.198, 6.221, 16.822], [3.212, 6.81, 15.406], [4.162, 4.109, 22.382], [6.75, 2.36, 23.48], [5.278, 9.357, 22.091], [1.614, 7.595, 19.679], [9.018, 3.839, 15.946], [9.264, 4.176, 20.323], [4.05, 7.553, 20.218], [3.715, 0.667, 20.225], [3.315, 8.691, 17.731], [0.347, 7.606, 23.908], [2.902, 5.054, 16.467], [5.602, 0.609, 23.905], [9.414, 7.604, 22.38], [5.595, 4.109, 23.911], [2.901, 9.401, 19.632], [4.168, 0.611, 22.379], [2.786, 7.605, 23.85], [6.746, 5.858, 23.483], [5.283, 2.361, 22.09], [5.323, 3.085, 18.911], [5.275, 5.86, 22.096], [7.908, 5.839, 19.84], [2.756, 9.356, 21.894], [0.1, 6.947, 18.561], [5.115, 7.612, 18.349], [6.643, 3.971, 14.555], [1.498, 9.353, 23.475], [8.87, 5.623, 17.968], [8.008, 9.356, 21.895], [10.046, 0.082, 18.022], [0.344, 4.104, 23.909], [9.419, 0.605, 22.377], [6.748, 9.357, 23.477], [5.224, 8.221, 13.906], [0.197, 8.632, 17.466], [1.494, 5.853, 23.479], [1.294, 0.01, 19.06], [4.096, 6.659, 13.613], [2.038, 2.258, 19.749], [10.423, 3.968, 17.327], [6.26, 6.785, 16.916], [6.764, 4.143, 19.862], [7.128, 8.338, 15.29], [8.19, 7.767, 12.706], [2.973, 1.616, 16.194], [1.949, 8.154, 16.326], [1.55, 3.588, 16.223], [3.698, 3.18, 17.665], [8.226, 5.497, 12.947], [10.302, 0.626, 16.049], [7.982, 6.347, 14.938], [8.248, 9.716, 18.115], [8.102, 2.025, 14.935], [5.892, 9.074, 11.778], [5.611, 6.227, 12.127]]}, "structure_after_r2SCAN": {"cell_angstrom": [10.5, 10.5, 29.0], "elements": "O Si O O Si O O O O O O O Si Si O O Si Si O O Si O O O O O O Si Si O Si Si O Si Si Si O Si O O O Si Si O O O O O Si Si O O Si Si O O O O O O Si O O O O Si O O O O Si O O O O Hf O O Hf O O O O O O O Hf O O O O O O Hf O O O O Hf O O O Hf Hf O O Hf Hf O O O O O O O O Hf O Hf O Hf Hf O Hf O Hf O Hf O Hf Hf O Hf O O Hf O Hf Hf O O Hf O Hf Pb Sc O O Pb O Pb Sc O O Pb O O O Pb Pb O", "tags": "11101010001001110000010010011111101100010101111100010010000101001011001012222211221111222121212211221211112221111112122212222121211121212221121111111111111111111", "positions_angstrom": [[2.005, 4.821, 9.889], [1.351, 7.371, 11.392], [10.364, 1.228, 10.686], [10.174, 3.996, 5.087], [5.383, 2.95, 10.86], [6.128, 1.006, 5.565], [5.852, 1.564, 10.171], [4.032, 7.667, 8.189], [0.287, 7.834, 7.403], [8.171, 8.088, 7.753], [1.666, 9.548, 14.712], [9.475, 1.37, 5.479], [5.433, 10.312, 6.46], [3.462, 4.506, 9.38], [0.394, 6.008, 11.391], [8.656, 10.2, 11.699], [9.619, 8.668, 8.153], [2.504, 10.096, 6.721], [2.319, 4.42, 5.466], [2.261, 8.677, 5.919], [0.765, 8.012, 5.859], [6.861, 6.793, 9.848], [1.303, 0.606, 6.348], [10.314, 9.224, 5.248], [9.652, 9.147, 9.702], [5.412, 8.695, 6.142], [7.575, 3.194, 5.389], [0.712, 4.53, 10.767], [0.356, 10.422, 14.453], [4.425, 5.726, 9.817], [5.852, 5.712, 10.559], [9.208, 0.177, 10.24], [10.069, 4.116, 9.707], [4.936, 7.294, 6.884], [5.191, 3.401, 14.023], [10.413, 2.023, 12.151], [6.409, 2.52, 7.692], [6.594, 1.3, 8.753], [6.242, 6.45, 7.332], [0.856, 3.352, 11.857], [8.523, 5.543, 8.311], [9.339, 8.907, 12.468], [10.264, 0.127, 6.132], [8.085, 0.905, 9.318], [8.999, 2.54, 12.695], [4.116, 4.631, 14.318], [6.4, 4.169, 10.424], [0.615, 1.06, 13.288], [9.132, 2.937, 5.796], [0.816, 5.0, 5.72], [6.099, 10.469, 7.942], [1.897, 7.797, 9.918], [6.217, 2.586, 6.066], [9.75, 4.507, 8.185], [2.61, 7.05, 12.35], [9.269, 3.171, 7.4], [0.504, 5.069, 7.318], [4.152, 6.164, 6.008], [0.719, 6.55, 5.155], [4.135, 9.081, 10.424], [3.755, 4.588, 6.239], [3.946, 3.196, 10.173], [2.544, 9.824, 8.313], [3.454, 4.271, 7.802], [0.343, 8.483, 12.006], [7.463, 6.754, 8.324], [4.792, 2.09, 14.831], [5.246, 2.916, 12.447], [3.888, 0.28, 6.319], [4.923, 3.544, 5.74], [3.179, 8.604, 9.25], [9.679, 10.195, 7.595], [5.535, 9.509, 18.421], [2.783, 2.301, 21.576], [0.057, 2.293, 21.77], [4.187, 7.543, 22.066], [2.815, 0.544, 23.527], [8.067, 0.545, 23.527], [8.316, 2.424, 19.482], [9.687, 2.19, 17.95], [0.051, 5.79, 21.775], [8.061, 4.044, 23.541], [3.97, 4.054, 19.926], [6.378, 3.83, 17.11], [9.572, 9.491, 13.984], [1.169, 4.985, 18.677], [9.434, 4.04, 22.066], [2.811, 4.042, 23.536], [0.376, 0.538, 23.585], [9.038, 0.512, 19.876], [2.774, 5.787, 21.578], [3.871, 5.881, 17.808], [8.024, 5.788, 21.58], [2.787, 5.792, 19.511], [8.034, 2.304, 21.58], [0.058, 9.288, 21.767], [6.778, 7.457, 19.316], [9.393, 7.232, 19.857], [1.525, 2.292, 23.158], [8.064, 7.541, 23.531], [6.597, 1.443, 18.986], [5.622, 7.548, 23.596], [7.5, 5.106, 16.081], [7.23, 9.657, 19.371], [1.221, 6.205, 16.503], [3.323, 6.824, 15.23], [4.187, 4.044, 22.065], [6.776, 2.296, 23.163], [5.304, 9.292, 21.774], [1.612, 7.527, 19.406], [9.068, 3.857, 15.65], [9.299, 4.126, 19.995], [4.073, 7.523, 19.91], [3.749, 0.589, 19.896], [3.312, 8.668, 17.486], [0.372, 7.541, 23.59], [2.927, 5.007, 16.211], [5.627, 0.544, 23.588], [9.439, 7.539, 22.063], [5.62, 4.044, 23.594], [2.849, 9.34, 19.364], [4.193, 0.546, 22.062], [2.812, 7.541, 23.533], [6.771, 5.793, 23.166], [5.308, 2.296, 21.773], [5.369, 3.073, 18.605], [5.3, 5.796, 21.779], [7.929, 5.784, 19.537], [2.781, 9.291, 21.577], [0.121, 6.905, 18.247], [5.131, 7.602, 18.041], [6.672, 4.017, 14.361], [1.524, 9.288, 23.158], [8.906, 5.607, 17.676], [8.033, 9.291, 21.578], [10.055, 0.046, 17.783], [0.37, 4.04, 23.592], [9.444, 0.54, 22.06], [6.774, 9.293, 23.16], [5.241, 8.287, 13.641], [0.246, 8.607, 17.2], [1.52, 5.788, 23.162], [1.272, -0.021, 18.838], [4.165, 6.671, 13.45], [2.102, 2.229, 19.418], [10.459, 3.916, 17.051], [6.293, 6.805, 16.594], [6.793, 4.081, 19.625], [7.171, 8.42, 15.113], [8.187, 7.82, 12.395], [2.994, 1.571, 15.943], [1.977, 8.13, 16.058], [1.573, 3.535, 15.945], [3.721, 3.174, 17.376], [8.271, 5.569, 12.704], [10.344, 0.628, 15.834], [8.103, 6.451, 14.69], [8.302, 9.585, 17.787], [8.16, 2.05, 14.679], [5.896, 9.302, 11.691], [5.694, 6.051, 12.116]]}, "run_times": ["melt and quench of 2 cells with the learned potential PET-MAD, 64 runs (161 atoms): 2,574 to 8,389 s each on 4 vCPUs (AMD EPYC, Intel Xeon).", "r²SCAN relaxation, 128 runs (161 atoms): 114 to 1,259 s each on 16 vCPUs (AMD EPYC, Intel Xeon).", "HSE06 single point, 4 runs (161 atoms): 429 to 962 s each on 16 vCPUs (AMD EPYC, Intel Xeon)."]}